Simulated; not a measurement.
{"material": "amorphous Ta₀.₈Sc₀.₂O₁.₉₇N₀.₂₂ on 4H-SiC", "family": "amorphous insulators on GaN and silicon carbide", "design": {"channel": "4H-SiC", "host": "Ta", "guest": "Sc", "share": 0.2, "nitrogen": 0.1}, "what": "one periodic stack of amorphous Ta₀.₈Sc₀.₂O₁.₉₇N₀.₂₂ and 4H-SiC(0001), with two interfaces", "formula": "Sc6Ta24C120H24N8O69Si120", "method": "Quenched from the melt with the learned potential PET-MAD, and partly relaxed in r²SCAN with the channel's inner planes held. The barriers use this stack's line-up, HSE06 edges for the channel, and dielectric-dependent PBE0 edges for the vibrating glass. The channel is two mirrored halves, whose backs are capped with hydrogen and face each other across a gap.", "check_against_measurements": {"summary": "Barriers for holes were compared with 18 photoemission values from three groups, mostly of simple oxides on GaN. A change of insulator within one group's values was 0.63 eV off, against 1.03 eV for predicting no change, but among the metal oxides alone it was hardly better than predicting no change. Barriers for electrons failed the same check (1.6 eV off, no better than no change), and oxynitrides, the interface's own dipole and the other properties are unchecked.", "properties": {"barrier for holes": {"bar": "missed, with an error in a change of 0.63 eV, where 0.5 was allowed and predicting no change gives 1.03", "least_change_taken_as_resolved": "0.65 eV"}}, "failed": {"barrier for electrons": "an error in a change of 1.63 eV, against a bar of 0.50 and 1.60 for predicting no change"}}, "known_limit": "Against 12 measured cases on GaN and SiC, ten of this method's conduction edges were within about 0.8 eV, as often high as low. MgO's was about 3 eV too low, and that of an oxide of Al and Ti 1.5 eV too high. So a change in the barrier for electrons between insulators was no better than predicting none.", "caveats": ["By our own rule, a cell is partly crystallised if its cations' strongest Bragg peak is over half a perfect crystal's. Glassy ones have 0.15 to 0.4 of it, and some lie between.", "The hybrid's gaps of these glasses can miss those of real films by about 2 eV either way. Silica's is 9.9 eV against a measured 8.9 (Afanas'ev and Stesmans, 2000), and MgO's barriers on GaN are 2.3 eV for holes and 0.1 for electrons, against a measured 1.2 and 2.8 (Supardan and colleagues, 2019)."], "quench_ps": 13.8, "partly_crystallised": false, "strongest_bragg_peak_of_the_cations": 0.241, "barriers_ev": {"electrons": 0.463, "holes": 1.238}, "r2scan_gap_at_one_k_point_ev": 2.695, "largest_force_left_ev_angstrom": 0.028, "structure_from_learned_potential": {"lattice_angstrom": [[9.228, 5.328, 0.0], [-9.228, 5.328, 0.0], [0.0, 0.0, 44.155]], "sites_fractional": [["Si", 0.0003, 0.503, 0.6201], ["Si", 0.166, 0.8379, 0.6189], ["Si", 0.9948, 0.0001, 0.6202], ["Si", 0.1615, 0.3312, 0.6212], ["Si", 0.332, 0.6705, 0.62], ["Si", 0.333, 0.1721, 0.6227], ["Si", 0.4944, 0.4994, 0.6218], ["Si", 0.6617, 0.8349, 0.62], ["Si", 0.502, 0.0029, 0.6214], ["Si", 0.6698, 0.3355, 0.6219], ["Si", 0.8301, 0.6693, 0.621], ["Si", 0.8311, 0.1647, 0.6197], ["C", 0.1657, 0.6694, 0.6058], ["C", 0.335, 0.0053, 0.6078], ["C", 0.1649, 0.1665, 0.6067], ["C", 0.3292, 0.5006, 0.6071], ["C", 0.4974, 0.8357, 0.6059], ["C", 0.5015, 0.3359, 0.6078], ["C", 0.6622, 0.6668, 0.6072], ["C", 0.8294, 0.9989, 0.6054], ["C", 0.6662, 0.1686, 0.6066], ["C", 0.8332, 0.503, 0.607], ["C", 0.9975, 0.8345, 0.6065], ["C", 0.9975, 0.3344, 0.6067], ["Si", 0.1665, 0.6669, 0.5633], ["Si", 0.334, 0.0016, 0.5641], ["Si", 0.1666, 0.1667, 0.5639], ["Si", 0.3326, 0.4999, 0.564], ["Si", 0.4996, 0.8339, 0.5634], ["Si", 0.5003, 0.3338, 0.5644], ["Si", 0.6655, 0.6663, 0.564], ["Si", 0.8325, 0.9997, 0.5632], ["Si", 0.6663, 0.167, 0.5638], ["Si", 0.833, 0.5004, 0.5639], ["Si", 0.9994, 0.8335, 0.5635], ["Si", 0.9997, 0.3335, 0.5637], ["C", 0.1667, 0.5, 0.5495], ["C", 0.3333, 0.8333, 0.5495], ["C", 0.1667, 1.0, 0.5495], ["C", 0.3333, 0.3333, 0.5495], ["C", 0.5, 0.6667, 0.5495], ["C", 0.5, 0.1667, 0.5495], ["C", 0.6667, 0.5, 0.5495], ["C", 0.8333, 0.8333, 0.5495], ["C", 0.6667, 1.0, 0.5495], ["C", 0.8333, 0.3333, 0.5495], ["C", 0.0, 0.6667, 0.5495], ["C", 0.0, 0.1667, 0.5495], ["Si", 0.1667, 0.5, 0.5066], ["Si", 0.3333, 0.8333, 0.5066], ["Si", 0.1667, 1.0, 0.5066], ["Si", 0.3333, 0.3333, 0.5066], ["Si", 0.5, 0.6667, 0.5066], ["Si", 0.5, 0.1667, 0.5066], ["Si", 0.6667, 0.5, 0.5066], ["Si", 0.8333, 0.8333, 0.5066], ["Si", 0.6667, 1.0, 0.5066], ["Si", 0.8333, 0.3333, 0.5066], ["Si", 0.0, 0.6667, 0.5066], ["Si", 0.0, 0.1667, 0.5066], ["C", 0.1667, 0.6667, 0.4923], ["C", 0.3333, 0.0, 0.4923], ["C", 0.1667, 0.1667, 0.4923], ["C", 0.3333, 0.5, 0.4923], ["C", 0.5, 0.8333, 0.4923], ["C", 0.5, 0.3333, 0.4923], ["C", 0.6667, 0.6667, 0.4923], ["C", 0.8333, 0.0, 0.4923], ["C", 0.6667, 0.1667, 0.4923], ["C", 0.8333, 0.5, 0.4923], ["C", 0.0, 0.8333, 0.4923], ["C", 0.0, 0.3333, 0.4923], ["Si", 0.1667, 0.6667, 0.4496], ["Si", 0.3333, 0.0, 0.4496], ["Si", 0.1667, 0.1667, 0.4496], ["Si", 0.3333, 0.5, 0.4496], ["Si", 0.5, 0.8333, 0.4496], ["Si", 0.5, 0.3333, 0.4496], ["Si", 0.6667, 0.6667, 0.4496], ["Si", 0.8333, 0.0, 0.4496], ["Si", 0.6667, 0.1667, 0.4496], ["Si", 0.8333, 0.5, 0.4496], ["Si", 0.0, 0.8333, 0.4496], ["Si", 0.0, 0.3333, 0.4496], ["C", 1.0, 0.5, 0.4354], ["C", 0.1667, 0.8333, 0.4354], ["C", 0.0, 0.0, 0.4354], ["C", 0.1667, 0.3333, 0.4354], ["C", 0.3333, 0.6667, 0.4354], ["C", 0.3333, 0.1667, 0.4354], ["C", 0.5, 0.5, 0.4354], ["C", 0.6667, 0.8333, 0.4354], ["C", 0.5, 1.0, 0.4354], ["C", 0.6667, 0.3333, 0.4354], ["C", 0.8333, 0.6667, 0.4354], ["C", 0.8333, 0.1667, 0.4354], ["Si", 1.0, 0.5, 0.3925], ["Si", 0.1667, 0.8333, 0.3925], ["Si", 0.0, 0.0, 0.3925], ["Si", 0.1667, 0.3333, 0.3925], ["Si", 0.3333, 0.6667, 0.3925], ["Si", 0.3333, 0.1667, 0.3925], ["Si", 0.5, 0.5, 0.3925], ["Si", 0.6667, 0.8333, 0.3925], ["Si", 0.5, 1.0, 0.3925], ["Si", 0.6667, 0.3333, 0.3925], ["Si", 0.8333, 0.6667, 0.3925], ["Si", 0.8333, 0.1667, 0.3925], ["C", 0.1667, 0.6667, 0.3783], ["C", 0.3333, 0.0, 0.3783], ["C", 0.1667, 0.1667, 0.3783], ["C", 0.3333, 0.5, 0.3783], ["C", 0.5, 0.8333, 0.3783], ["C", 0.5, 0.3333, 0.3783], ["C", 0.6667, 0.6667, 0.3783], ["C", 0.8333, 0.0, 0.3783], ["C", 0.6667, 0.1667, 0.3783], ["C", 0.8333, 0.5, 0.3783], ["C", 0.0, 0.8333, 0.3783], ["C", 0.0, 0.3333, 0.3783], ["H", 0.1667, 0.6667, 0.354], ["H", 0.3333, 0.0, 0.354], ["H", 0.1667, 0.1667, 0.354], ["H", 0.3333, 0.5, 0.354], ["H", 0.5, 0.8333, 0.354], ["H", 0.5, 0.3333, 0.354], ["H", 0.6667, 0.6667, 0.354], ["H", 0.8333, 0.0, 0.354], ["H", 0.6667, 0.1667, 0.354], ["H", 0.8333, 0.5, 0.354], ["H", 0.0, 0.8333, 0.354], ["H", 0.0, 0.3333, 0.354], ["Si", 0.0085, 0.5079, 1.0], ["Si", 0.1722, 0.839, 0.9991], ["Si", 0.0037, 0.0035, 0.9984], ["Si", 0.1726, 0.3368, 1.0], ["Si", 0.3393, 0.6746, 0.9997], ["Si", 0.3353, 0.1699, 0.0], ["Si", 0.5043, 0.5054, 0.0002], ["Si", 0.6691, 0.8365, 0.9996], ["Si", 0.5045, 0.0052, 0.9999], ["Si", 0.6718, 0.3393, 0.9974], ["Si", 0.8342, 0.6697, 0.9999], ["Si", 0.838, 0.1726, 0.0005], ["C", 0.1729, 0.6733, 0.0144], ["C", 0.3376, 0.0044, 0.014], ["C", 0.1689, 0.169, 0.0144], ["C", 0.3375, 0.5059, 0.0134], ["C", 0.5042, 0.8387, 0.0142], ["C", 0.5044, 0.3375, 0.0131], ["C", 0.6688, 0.6704, 0.0147], ["C", 0.8367, 0.0038, 0.0135], ["C", 0.67, 0.1726, 0.0134], ["C", 0.8372, 0.5031, 0.0131], ["C", 0.0032, 0.8363, 0.0132], ["C", 0.0056, 0.3385, 0.0138], ["Si", 0.1678, 0.668, 0.057], ["Si", 0.3339, 0.0005, 0.0569], ["Si", 0.1667, 0.1666, 0.0569], ["Si", 0.334, 0.5011, 0.0568], ["Si", 0.5005, 0.8342, 0.057], ["Si", 0.5012, 0.334, 0.0565], ["Si", 0.6669, 0.6673, 0.0571], ["Si", 0.834, 0.0005, 0.0566], ["Si", 0.6669, 0.1679, 0.0567], ["Si", 0.8337, 0.5001, 0.0565], ["Si", 0.0007, 0.834, 0.0564], ["Si", 0.001, 0.3342, 0.0569], ["C", 0.1667, 0.5, 0.0712], ["C", 0.3333, 0.8333, 0.0712], ["C", 0.1667, 1.0, 0.0712], ["C", 0.3333, 0.3333, 0.0712], ["C", 0.5, 0.6667, 0.0712], ["C", 0.5, 0.1667, 0.0712], ["C", 0.6667, 0.5, 0.0712], ["C", 0.8333, 0.8333, 0.0712], ["C", 0.6667, 1.0, 0.0712], ["C", 0.8333, 0.3333, 0.0712], ["C", 0.0, 0.6667, 0.0712], ["C", 0.0, 0.1667, 0.0712], ["Si", 0.1667, 0.5, 0.114], ["Si", 0.3333, 0.8333, 0.114], ["Si", 0.1667, 1.0, 0.114], ["Si", 0.3333, 0.3333, 0.114], ["Si", 0.5, 0.6667, 0.114], ["Si", 0.5, 0.1667, 0.114], ["Si", 0.6667, 0.5, 0.114], ["Si", 0.8333, 0.8333, 0.114], ["Si", 0.6667, 1.0, 0.114], ["Si", 0.8333, 0.3333, 0.114], ["Si", 0.0, 0.6667, 0.114], ["Si", 0.0, 0.1667, 0.114], ["C", 0.1667, 0.6667, 0.1283], ["C", 0.3333, 0.0, 0.1283], ["C", 0.1667, 0.1667, 0.1283], ["C", 0.3333, 0.5, 0.1283], ["C", 0.5, 0.8333, 0.1283], ["C", 0.5, 0.3333, 0.1283], ["C", 0.6667, 0.6667, 0.1283], ["C", 0.8333, 0.0, 0.1283], ["C", 0.6667, 0.1667, 0.1283], ["C", 0.8333, 0.5, 0.1283], ["C", 0.0, 0.8333, 0.1283], ["C", 0.0, 0.3333, 0.1283], ["Si", 0.1667, 0.6667, 0.1711], ["Si", 0.3333, 0.0, 0.1711], ["Si", 0.1667, 0.1667, 0.1711], ["Si", 0.3333, 0.5, 0.1711], ["Si", 0.5, 0.8333, 0.1711], ["Si", 0.5, 0.3333, 0.1711], ["Si", 0.6667, 0.6667, 0.1711], ["Si", 0.8333, 0.0, 0.1711], ["Si", 0.6667, 0.1667, 0.1711], ["Si", 0.8333, 0.5, 0.1711], ["Si", 0.0, 0.8333, 0.1711], ["Si", 0.0, 0.3333, 0.1711], ["C", 1.0, 0.5, 0.1852], ["C", 0.1667, 0.8333, 0.1852], ["C", 0.0, 0.0, 0.1852], ["C", 0.1667, 0.3333, 0.1852], ["C", 0.3333, 0.6667, 0.1852], ["C", 0.3333, 0.1667, 0.1852], ["C", 0.5, 0.5, 0.1852], ["C", 0.6667, 0.8333, 0.1852], ["C", 0.5, 1.0, 0.1852], ["C", 0.6667, 0.3333, 0.1852], ["C", 0.8333, 0.6667, 0.1852], ["C", 0.8333, 0.1667, 0.1852], ["Si", 1.0, 0.5, 0.2281], ["Si", 0.1667, 0.8333, 0.2281], ["Si", 0.0, 0.0, 0.2281], ["Si", 0.1667, 0.3333, 0.2281], ["Si", 0.3333, 0.6667, 0.2281], ["Si", 0.3333, 0.1667, 0.2281], ["Si", 0.5, 0.5, 0.2281], ["Si", 0.6667, 0.8333, 0.2281], ["Si", 0.5, 1.0, 0.2281], ["Si", 0.6667, 0.3333, 0.2281], ["Si", 0.8333, 0.6667, 0.2281], ["Si", 0.8333, 0.1667, 0.2281], ["C", 0.1667, 0.6667, 0.2424], ["C", 0.3333, 0.0, 0.2424], ["C", 0.1667, 0.1667, 0.2424], ["C", 0.3333, 0.5, 0.2424], ["C", 0.5, 0.8333, 0.2424], ["C", 0.5, 0.3333, 0.2424], ["C", 0.6667, 0.6667, 0.2424], ["C", 0.8333, 0.0, 0.2424], ["C", 0.6667, 0.1667, 0.2424], ["C", 0.8333, 0.5, 0.2424], ["C", 0.0, 0.8333, 0.2424], ["C", 0.0, 0.3333, 0.2424], ["H", 0.1667, 0.6667, 0.2666], ["H", 0.3333, 0.0, 0.2666], ["H", 0.1667, 0.1667, 0.2666], ["H", 0.3333, 0.5, 0.2666], ["H", 0.5, 0.8333, 0.2666], ["H", 0.5, 0.3333, 0.2666], ["H", 0.6667, 0.6667, 0.2666], ["H", 0.8333, 0.0, 0.2666], ["H", 0.6667, 0.1667, 0.2666], ["H", 0.8333, 0.5, 0.2666], ["H", 0.0, 0.8333, 0.2666], ["H", 0.0, 0.3333, 0.2666], ["O", 0.4088, 0.2781, 0.7283], ["Ta", 0.154, 0.6922, 0.6819], ["Ta", 0.5551, 0.7992, 0.8567], ["Ta", 0.2355, 0.46, 0.7572], ["O", 0.2948, 0.1056, 0.7877], ["Ta", 0.9462, 0.7317, 0.8798], ["O", 0.5116, 0.5067, 0.9624], ["O", 0.0595, 0.7035, 0.7939], ["O", 0.6082, 0.0084, 0.7139], ["O", 0.8476, 0.4355, 0.8028], ["O", 0.6852, 0.2979, 0.8483], ["O", 0.7631, 0.1982, 0.7638], ["O", 0.3099, 0.8835, 0.8133], ["O", 0.8326, 0.1557, 0.6567], ["Ta", 0.7376, 0.2201, 0.9317], ["O", 0.509, 0.0081, 0.9619], ["O", 0.645, 0.8311, 0.6573], ["O", 0.6921, 0.3384, 0.6591], ["O", 0.6681, 0.5648, 0.7084], ["Ta", 0.9386, 0.7646, 0.776], ["O", 0.074, 0.9334, 0.7507], ["O", 0.5477, 0.7504, 0.8986], ["O", 0.0309, 0.6845, 0.9115], ["O", 0.2597, 0.5845, 0.793], ["Sc", 0.3401, 0.0283, 0.9332], ["O", 0.8509, 0.9672, 0.7105], ["Ta", 0.3108, 0.339, 0.6841], ["Ta", 0.5567, 0.1317, 0.8672], ["O", 0.5419, 0.6722, 0.826], ["O", 0.2493, 0.3892, 0.8689], ["O", 0.9615, 0.2265, 0.8468], ["O", 0.3276, 0.1642, 0.963], ["Ta", 0.4971, 0.8442, 0.6895], ["O", 0.1701, 0.5306, 0.908], ["O", 0.3472, 0.6928, 0.9618], ["O", 0.1086, 0.8177, 0.8537], ["Ta", 0.6946, 0.4549, 0.8227], ["Ta", 0.9425, 0.0538, 0.8293], ["O", 0.3561, 0.7271, 0.8507], ["N", 0.0263, 0.2108, 0.9074], ["O", 0.3365, 0.1943, 0.6595], ["Ta", 0.2227, 0.9884, 0.8252], ["O", 0.7725, 0.9066, 0.8469], ["Ta", 0.0558, 0.3606, 0.8796], ["Sc", 0.7432, 0.77, 0.6905], ["O", 0.1837, 0.3322, 0.9631], ["N", 0.1523, 0.313, 0.6602], ["Ta", 0.2205, 0.1361, 0.7518], ["O", 0.6741, 0.0263, 0.9148], ["Ta", 0.1708, 0.6636, 0.9339], ["O", 0.2824, 0.4587, 0.7149], ["O", 0.8613, 0.3358, 0.9024], ["O", 0.1665, 0.837, 0.6566], ["Ta", 0.5813, 0.4452, 0.7445], ["Ta", 0.196, 0.6699, 0.8222], ["Ta", 0.5303, 0.8519, 0.9336], ["O", 0.8384, 0.19, 0.9635], ["Ta", 0.3439, 0.2817, 0.8681], ["N", 0.4789, 0.5375, 0.7613], ["Sc", 0.8083, 0.5157, 0.6888], ["O", 0.4954, 0.3876, 0.8392], ["O", 0.8087, 0.5866, 0.854], ["O", 0.0744, 0.5251, 0.8488], ["O", 0.3442, 0.8432, 0.9164], ["O", 0.8333, 0.5825, 0.7534], ["O", 0.7278, 0.3552, 0.7213], ["O", 0.3298, 0.6885, 0.6574], ["O", 0.7857, 0.8153, 0.7615], ["O", 0.4895, 0.3849, 0.9023], ["O", 0.8218, 0.6713, 0.6581], ["Sc", 0.7101, 0.1928, 0.6907], ["O", 0.5597, 0.7385, 0.7096], ["O", 0.4672, 0.4855, 0.6589], ["O", 0.1619, 0.1354, 0.8433], ["N", 0.0023, 0.0047, 0.9592], ["O", 0.5187, 0.0037, 0.6586], ["O", 0.0121, 0.5207, 0.6578], ["O", 0.0494, 0.4544, 0.7524], ["O", 0.9398, 0.8892, 0.8946], ["O", 0.1883, 0.844, 0.9618], ["O", 0.1515, 0.1627, 0.7079], ["O", 0.5432, 0.1625, 0.9098], ["O", 0.0352, 0.5299, 0.9633], ["Ta", 0.6065, 0.7084, 0.7848], ["Ta", 0.8516, 0.3933, 0.7615], ["N", 0.6793, 0.3476, 0.9566], ["O", 0.7516, 0.6318, 0.9096], ["O", 0.6074, 0.367, 0.7806], ["O", 0.005, 0.6578, 0.7063], ["Ta", 0.1316, 0.1737, 0.9354], ["Sc", 0.7552, 0.0089, 0.7533], ["Sc", 0.8337, 0.8294, 0.9356], ["O", 0.9051, 0.2377, 0.7088], ["O", 0.9726, 0.995, 0.6567], ["O", 0.2528, 0.1384, 0.9065], ["N", 0.3787, 0.1063, 0.8552], ["Ta", 0.6227, 0.4757, 0.9335], ["O", 0.0121, 0.9182, 0.8108], ["O", 0.3125, 0.7783, 0.7091], ["O", 0.5835, 0.9882, 0.8501], ["Ta", 0.9762, 0.1361, 0.6875], ["O", 0.8154, 0.6654, 0.9632], ["O", 0.5772, 0.8594, 0.775], ["N", 0.659, 0.8332, 0.9606], ["N", 0.1704, 0.2687, 0.7673], ["O", 0.7514, 0.6461, 0.8023], ["O", 0.8844, 0.0688, 0.792]]}, "structure_after_r2scan": {"lattice_angstrom": [[9.228, 5.328, 0.0], [-9.228, 5.328, 0.0], [0.0, 0.0, 44.155]], "sites_fractional": [["Si", 0.9988, 0.4994, 0.6201], ["Si", 0.1642, 0.8344, 0.6194], ["Si", 0.9937, 0.9962, 0.62], ["Si", 0.1601, 0.3273, 0.6212], ["Si", 0.3305, 0.6668, 0.62], ["Si", 0.3315, 0.1676, 0.6225], ["Si", 0.4929, 0.4954, 0.6219], ["Si", 0.6606, 0.8308, 0.6203], ["Si", 0.501, 0.999, 0.6217], ["Si", 0.6683, 0.3311, 0.6219], ["Si", 0.8283, 0.6648, 0.6214], ["Si", 0.8304, 0.1609, 0.6199], ["C", 0.1644, 0.6666, 0.606], ["C", 0.3336, 0.0013, 0.608], ["C", 0.1638, 0.1632, 0.6066], ["C", 0.3281, 0.4975, 0.6072], ["C", 0.4966, 0.8322, 0.6061], ["C", 0.5004, 0.3324, 0.6078], ["C", 0.6611, 0.6633, 0.6074], ["C", 0.8282, 0.9954, 0.6055], ["C", 0.6652, 0.1649, 0.6068], ["C", 0.8318, 0.4995, 0.6071], ["C", 0.9961, 0.8307, 0.6066], ["C", 0.9966, 0.3313, 0.6068], ["Si", 0.1662, 0.6665, 0.5634], ["Si", 0.3338, 0.0008, 0.5642], ["Si", 0.1664, 0.1661, 0.5639], ["Si", 0.3323, 0.4993, 0.564], ["Si", 0.4996, 0.8334, 0.5635], ["Si", 0.5003, 0.3332, 0.5644], ["Si", 0.6654, 0.6657, 0.5641], ["Si", 0.8321, 0.999, 0.5633], ["Si", 0.6662, 0.1662, 0.5639], ["Si", 0.8329, 0.4998, 0.564], ["Si", 0.999, 0.8327, 0.5637], ["Si", 0.9995, 0.3329, 0.5638], ["C", 0.1667, 0.5, 0.5495], ["C", 0.3333, 0.8333, 0.5495], ["C", 0.1667, 1.0, 0.5495], ["C", 0.3333, 0.3333, 0.5495], ["C", 0.5, 0.6667, 0.5495], ["C", 0.5, 0.1667, 0.5495], ["C", 0.6667, 0.5, 0.5495], ["C", 0.8333, 0.8333, 0.5495], ["C", 0.6667, 1.0, 0.5495], ["C", 0.8333, 0.3333, 0.5495], ["C", 0.0, 0.6667, 0.5495], ["C", 0.0, 0.1667, 0.5495], ["Si", 0.1667, 0.5, 0.5066], ["Si", 0.3333, 0.8333, 0.5066], ["Si", 0.1667, 1.0, 0.5066], ["Si", 0.3333, 0.3333, 0.5066], ["Si", 0.5, 0.6667, 0.5066], ["Si", 0.5, 0.1667, 0.5066], ["Si", 0.6667, 0.5, 0.5066], ["Si", 0.8333, 0.8333, 0.5066], ["Si", 0.6667, 1.0, 0.5066], ["Si", 0.8333, 0.3333, 0.5066], ["Si", 0.0, 0.6667, 0.5066], ["Si", 0.0, 0.1667, 0.5066], ["C", 0.1667, 0.6667, 0.4923], ["C", 0.3333, 0.0, 0.4923], ["C", 0.1667, 0.1667, 0.4923], ["C", 0.3333, 0.5, 0.4923], ["C", 0.5, 0.8333, 0.4923], ["C", 0.5, 0.3333, 0.4923], ["C", 0.6667, 0.6667, 0.4923], ["C", 0.8333, 0.0, 0.4923], ["C", 0.6667, 0.1667, 0.4923], ["C", 0.8333, 0.5, 0.4923], ["C", 0.0, 0.8333, 0.4923], ["C", 0.0, 0.3333, 0.4923], ["Si", 0.1667, 0.6667, 0.4496], ["Si", 0.3333, 0.0, 0.4496], ["Si", 0.1667, 0.1667, 0.4496], ["Si", 0.3333, 0.5, 0.4496], ["Si", 0.5, 0.8333, 0.4496], ["Si", 0.5, 0.3333, 0.4496], ["Si", 0.6667, 0.6667, 0.4496], ["Si", 0.8333, 0.0, 0.4496], ["Si", 0.6667, 0.1667, 0.4496], ["Si", 0.8333, 0.5, 0.4496], ["Si", 0.0, 0.8333, 0.4496], ["Si", 0.0, 0.3333, 0.4496], ["C", 1.0, 0.5, 0.4354], ["C", 0.1667, 0.8333, 0.4354], ["C", 0.0, 0.0, 0.4354], ["C", 0.1667, 0.3333, 0.4354], ["C", 0.3333, 0.6667, 0.4354], ["C", 0.3333, 0.1667, 0.4354], ["C", 0.5, 0.5, 0.4354], ["C", 0.6667, 0.8333, 0.4354], ["C", 0.5, 1.0, 0.4354], ["C", 0.6667, 0.3333, 0.4354], ["C", 0.8333, 0.6667, 0.4354], ["C", 0.8333, 0.1667, 0.4354], ["Si", 1.0, 0.5, 0.3925], ["Si", 0.1667, 0.8333, 0.3925], ["Si", 0.0, 0.0, 0.3925], ["Si", 0.1667, 0.3333, 0.3925], ["Si", 0.3333, 0.6667, 0.3925], ["Si", 0.3333, 0.1667, 0.3925], ["Si", 0.5, 0.5, 0.3925], ["Si", 0.6667, 0.8333, 0.3925], ["Si", 0.5, 1.0, 0.3925], ["Si", 0.6667, 0.3333, 0.3925], ["Si", 0.8333, 0.6667, 0.3925], ["Si", 0.8333, 0.1667, 0.3925], ["C", 0.1667, 0.6667, 0.3783], ["C", 0.3333, 0.0, 0.3783], ["C", 0.1667, 0.1667, 0.3783], ["C", 0.3333, 0.5, 0.3783], ["C", 0.5, 0.8333, 0.3783], ["C", 0.5, 0.3333, 0.3783], ["C", 0.6667, 0.6667, 0.3783], ["C", 0.8333, 0.0, 0.3783], ["C", 0.6667, 0.1667, 0.3783], ["C", 0.8333, 0.5, 0.3783], ["C", 0.0, 0.8333, 0.3783], ["C", 0.0, 0.3333, 0.3783], ["H", 0.1667, 0.6667, 0.354], ["H", 0.3333, 0.0, 0.354], ["H", 0.1667, 0.1667, 0.354], ["H", 0.3333, 0.5, 0.354], ["H", 0.5, 0.8333, 0.354], ["H", 0.5, 0.3333, 0.354], ["H", 0.6667, 0.6667, 0.354], ["H", 0.8333, 0.0, 0.354], ["H", 0.6667, 0.1667, 0.354], ["H", 0.8333, 0.5, 0.354], ["H", 0.0, 0.8333, 0.354], ["H", 0.0, 0.3333, 0.354], ["Si", 0.0073, 0.5044, 0.0002], ["Si", 0.1709, 0.835, 0.9991], ["Si", 0.0018, 0.9995, 0.9989], ["Si", 0.1709, 0.333, 0.0002], ["Si", 0.3379, 0.6704, 0.0], ["Si", 0.3338, 0.1665, 0.0003], ["Si", 0.5031, 0.5021, 0.0003], ["Si", 0.6684, 0.8334, 0.9997], ["Si", 0.5034, 0.0016, 0.9999], ["Si", 0.6703, 0.3355, 0.9975], ["Si", 0.8332, 0.6667, 1.0], ["Si", 0.8361, 0.1692, 0.0006], ["C", 0.1717, 0.67, 0.0145], ["C", 0.3366, 0.0012, 0.0139], ["C", 0.1678, 0.1659, 0.0146], ["C", 0.3362, 0.5024, 0.0135], ["C", 0.5029, 0.8355, 0.0142], ["C", 0.503, 0.3344, 0.0132], ["C", 0.6679, 0.6675, 0.0148], ["C", 0.8355, 0.0013, 0.0136], ["C", 0.6685, 0.1692, 0.0136], ["C", 0.8364, 0.5004, 0.0131], ["C", 0.0024, 0.8331, 0.0133], ["C", 0.0041, 0.3354, 0.0138], ["Si", 0.1677, 0.6676, 0.057], ["Si", 0.3337, 0.9999, 0.0568], ["Si", 0.1664, 0.166, 0.057], ["Si", 0.3338, 0.5005, 0.0568], ["Si", 0.5003, 0.8337, 0.057], ["Si", 0.5009, 0.3334, 0.0565], ["Si", 0.6667, 0.6669, 0.0571], ["Si", 0.8337, 0.0, 0.0566], ["Si", 0.6665, 0.1674, 0.0567], ["Si", 0.8335, 0.4996, 0.0564], ["Si", 0.0005, 0.8333, 0.0565], ["Si", 0.0007, 0.3336, 0.0568], ["C", 0.1667, 0.5, 0.0712], ["C", 0.3333, 0.8333, 0.0712], ["C", 0.1667, 1.0, 0.0712], ["C", 0.3333, 0.3333, 0.0712], ["C", 0.5, 0.6667, 0.0712], ["C", 0.5, 0.1667, 0.0712], ["C", 0.6667, 0.5, 0.0712], ["C", 0.8333, 0.8333, 0.0712], ["C", 0.6667, 1.0, 0.0712], ["C", 0.8333, 0.3333, 0.0712], ["C", 0.0, 0.6667, 0.0712], ["C", 0.0, 0.1667, 0.0712], ["Si", 0.1667, 0.5, 0.114], ["Si", 0.3333, 0.8333, 0.114], ["Si", 0.1667, 1.0, 0.114], ["Si", 0.3333, 0.3333, 0.114], ["Si", 0.5, 0.6667, 0.114], ["Si", 0.5, 0.1667, 0.114], ["Si", 0.6667, 0.5, 0.114], ["Si", 0.8333, 0.8333, 0.114], ["Si", 0.6667, 1.0, 0.114], ["Si", 0.8333, 0.3333, 0.114], ["Si", 0.0, 0.6667, 0.114], ["Si", 0.0, 0.1667, 0.114], ["C", 0.1667, 0.6667, 0.1283], ["C", 0.3333, 0.0, 0.1283], ["C", 0.1667, 0.1667, 0.1283], ["C", 0.3333, 0.5, 0.1283], ["C", 0.5, 0.8333, 0.1283], ["C", 0.5, 0.3333, 0.1283], ["C", 0.6667, 0.6667, 0.1283], ["C", 0.8333, 0.0, 0.1283], ["C", 0.6667, 0.1667, 0.1283], ["C", 0.8333, 0.5, 0.1283], ["C", 0.0, 0.8333, 0.1283], ["C", 0.0, 0.3333, 0.1283], ["Si", 0.1667, 0.6667, 0.1711], ["Si", 0.3333, 0.0, 0.1711], ["Si", 0.1667, 0.1667, 0.1711], ["Si", 0.3333, 0.5, 0.1711], ["Si", 0.5, 0.8333, 0.1711], ["Si", 0.5, 0.3333, 0.1711], ["Si", 0.6667, 0.6667, 0.1711], ["Si", 0.8333, 0.0, 0.1711], ["Si", 0.6667, 0.1667, 0.1711], ["Si", 0.8333, 0.5, 0.1711], ["Si", 0.0, 0.8333, 0.1711], ["Si", 0.0, 0.3333, 0.1711], ["C", 1.0, 0.5, 0.1852], ["C", 0.1667, 0.8333, 0.1852], ["C", 0.0, 0.0, 0.1852], ["C", 0.1667, 0.3333, 0.1852], ["C", 0.3333, 0.6667, 0.1852], ["C", 0.3333, 0.1667, 0.1852], ["C", 0.5, 0.5, 0.1852], ["C", 0.6667, 0.8333, 0.1852], ["C", 0.5, 1.0, 0.1852], ["C", 0.6667, 0.3333, 0.1852], ["C", 0.8333, 0.6667, 0.1852], ["C", 0.8333, 0.1667, 0.1852], ["Si", 1.0, 0.5, 0.2281], ["Si", 0.1667, 0.8333, 0.2281], ["Si", 0.0, 0.0, 0.2281], ["Si", 0.1667, 0.3333, 0.2281], ["Si", 0.3333, 0.6667, 0.2281], ["Si", 0.3333, 0.1667, 0.2281], ["Si", 0.5, 0.5, 0.2281], ["Si", 0.6667, 0.8333, 0.2281], ["Si", 0.5, 1.0, 0.2281], ["Si", 0.6667, 0.3333, 0.2281], ["Si", 0.8333, 0.6667, 0.2281], ["Si", 0.8333, 0.1667, 0.2281], ["C", 0.1667, 0.6667, 0.2424], ["C", 0.3333, 0.0, 0.2424], ["C", 0.1667, 0.1667, 0.2424], ["C", 0.3333, 0.5, 0.2424], ["C", 0.5, 0.8333, 0.2424], ["C", 0.5, 0.3333, 0.2424], ["C", 0.6667, 0.6667, 0.2424], ["C", 0.8333, 0.0, 0.2424], ["C", 0.6667, 0.1667, 0.2424], ["C", 0.8333, 0.5, 0.2424], ["C", 0.0, 0.8333, 0.2424], ["C", 0.0, 0.3333, 0.2424], ["H", 0.1667, 0.6667, 0.2666], ["H", 0.3333, 0.0, 0.2666], ["H", 0.1667, 0.1667, 0.2666], ["H", 0.3333, 0.5, 0.2666], ["H", 0.5, 0.8333, 0.2666], ["H", 0.5, 0.3333, 0.2666], ["H", 0.6667, 0.6667, 0.2666], ["H", 0.8333, 0.0, 0.2666], ["H", 0.6667, 0.1667, 0.2666], ["H", 0.8333, 0.5, 0.2666], ["H", 0.0, 0.8333, 0.2666], ["H", 0.0, 0.3333, 0.2666], ["O", 0.4084, 0.2525, 0.7296], ["Ta", 0.1506, 0.6858, 0.6818], ["Ta", 0.5477, 0.77, 0.8572], ["Ta", 0.2337, 0.4365, 0.7584], ["O", 0.2877, 0.0781, 0.7878], ["Ta", 0.937, 0.7094, 0.88], ["O", 0.5092, 0.5015, 0.9626], ["O", 0.0573, 0.6834, 0.794], ["O", 0.6075, 0.9949, 0.7139], ["O", 0.8459, 0.4114, 0.8029], ["O", 0.6753, 0.2633, 0.8469], ["O", 0.7567, 0.1744, 0.7643], ["O", 0.3084, 0.8589, 0.8147], ["O", 0.8323, 0.148, 0.6569], ["Ta", 0.7312, 0.2098, 0.9316], ["O", 0.508, 0.0023, 0.9618], ["O", 0.6424, 0.8231, 0.6577], ["O", 0.6895, 0.33, 0.6591], ["O", 0.6641, 0.5474, 0.7093], ["Ta", 0.9343, 0.7416, 0.7758], ["O", 0.068, 0.9114, 0.7504], ["O", 0.5469, 0.7348, 0.9], ["O", 0.0293, 0.6726, 0.9116], ["O", 0.2542, 0.5586, 0.7945], ["Sc", 0.3384, 0.0177, 0.9339], ["O", 0.8455, 0.951, 0.7105], ["Ta", 0.3068, 0.3286, 0.6835], ["Ta", 0.5499, 0.1027, 0.8679], ["O", 0.5364, 0.6402, 0.8272], ["O", 0.2427, 0.3655, 0.869], ["O", 0.9559, 0.1985, 0.8487], ["O", 0.3239, 0.1573, 0.9631], ["Ta", 0.4926, 0.8328, 0.6893], ["O", 0.1667, 0.5139, 0.9087], ["O", 0.3463, 0.6857, 0.962], ["O", 0.0992, 0.7912, 0.8534], ["Ta", 0.691, 0.4271, 0.823], ["Ta", 0.9373, 0.0281, 0.8295], ["O", 0.3489, 0.6961, 0.8516], ["N", 0.0226, 0.1979, 0.9095], ["O", 0.334, 0.1857, 0.6594], ["Ta", 0.2175, 0.9625, 0.8254], ["O", 0.7656, 0.8791, 0.8464], ["Ta", 0.0514, 0.3398, 0.88], ["Sc", 0.7323, 0.751, 0.6911], ["O", 0.1814, 0.3253, 0.9634], ["N", 0.1515, 0.3078, 0.6603], ["Ta", 0.2179, 0.1135, 0.7517], ["O", 0.6669, 0.0163, 0.9137], ["Ta", 0.1689, 0.6501, 0.9337], ["O", 0.2808, 0.4404, 0.7164], ["O", 0.8561, 0.3216, 0.9022], ["O", 0.1623, 0.832, 0.6572], ["Ta", 0.5784, 0.4212, 0.745], ["Ta", 0.1903, 0.646, 0.8229], ["Ta", 0.5279, 0.8412, 0.9335], ["O", 0.8325, 0.1824, 0.9635], ["Ta", 0.3367, 0.2564, 0.8685], ["N", 0.476, 0.5131, 0.7626], ["Sc", 0.8064, 0.5034, 0.6888], ["O", 0.4918, 0.3606, 0.8404], ["O", 0.8026, 0.5564, 0.8544], ["O", 0.0677, 0.5017, 0.8497], ["O", 0.3421, 0.8323, 0.9165], ["O", 0.8283, 0.557, 0.754], ["O", 0.7255, 0.3376, 0.7212], ["O", 0.3263, 0.6821, 0.6575], ["O", 0.7803, 0.7921, 0.7618], ["O", 0.4795, 0.3698, 0.9034], ["O", 0.8166, 0.6607, 0.6586], ["Sc", 0.7048, 0.1785, 0.6899], ["O", 0.5503, 0.7226, 0.7098], ["O", 0.4649, 0.4789, 0.6591], ["O", 0.1577, 0.1112, 0.8434], ["N", 0.9998, 0.9961, 0.9597], ["O", 0.5179, 0.9976, 0.659], ["O", 0.0092, 0.5144, 0.6579], ["O", 0.0469, 0.43, 0.7534], ["O", 0.9353, 0.8716, 0.8935], ["O", 0.1874, 0.8367, 0.9619], ["O", 0.1483, 0.1506, 0.7079], ["O", 0.5381, 0.1529, 0.9098], ["O", 0.0335, 0.5224, 0.9635], ["Ta", 0.6036, 0.6833, 0.7861], ["Ta", 0.849, 0.3691, 0.7614], ["N", 0.6727, 0.3384, 0.9568], ["O", 0.7485, 0.616, 0.9093], ["O", 0.6035, 0.3427, 0.7812], ["O", 0.0024, 0.6472, 0.707], ["Ta", 0.1332, 0.1646, 0.9368], ["Sc", 0.7463, 0.9838, 0.754], ["Sc", 0.8332, 0.8217, 0.9353], ["O", 0.9006, 0.2238, 0.7091], ["O", 0.9735, 0.9892, 0.6565], ["O", 0.2463, 0.1202, 0.9069], ["N", 0.3713, 0.0788, 0.8559], ["Ta", 0.6155, 0.4642, 0.9338], ["O", 0.0059, 0.8936, 0.8108], ["O", 0.3097, 0.7735, 0.709], ["O", 0.5732, 0.9567, 0.8508], ["Ta", 0.9716, 0.1214, 0.688], ["O", 0.8138, 0.662, 0.9633], ["O", 0.5727, 0.8347, 0.7769], ["N", 0.6596, 0.8298, 0.9607], ["N", 0.1678, 0.2447, 0.7682], ["O", 0.7481, 0.6217, 0.8026], ["O", 0.8791, 0.046, 0.7925]]}, "definitions": "The barrier for holes is the channel's valence edge less the insulator's, and that for electrons is the insulator's conduction edge less the channel's. By our own rule, the glass's valence edge passes over one filled level for every 20 anions, which in oxides usually puts it 0.2 to 0.7 eV under the highest, and with nitrogen can put it further. Its conduction edge passes over up to as many empty levels that are spread over fewer than ten atoms.", "run_times": ["r²SCAN and HSE06 on the channel's crystal (8 atoms): 8 s on 16 vCPUs (Intel Xeon).", "melt, quench and vibrations of the glass with PET-MAD, 6 runs (99 atoms): 688 to 2,111 s each on 4 vCPUs (AMD EPYC, Intel Xeon).", "r²SCAN relaxation of the glass in the DFT code, 6 runs (99 atoms): 263 to 852 s each on 16 vCPUs (Intel Xeon).", "levels of the glass in the DFT code, once with HSE06 and twice with dielectric-dependent PBE0, 6 runs (99 atoms): 327 to 573 s each on 16 vCPUs (Intel Xeon).", "melt and quench of the insulator on the channel with PET-MAD, 10 runs (275 atoms): 857 to 1,807 s each on 16 vCPUs (AMD EPYC, Intel Xeon).", "r²SCAN relaxation of the stack in the DFT code, 10 runs (371 atoms): 196 to 409 s each on 16 vCPUs (Intel Xeon)."]}